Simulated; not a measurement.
{"formula": "Ba3Ag", "space_group": "Cmcm", "property": "magnetic moments under pressure", "method": {"name": "r²SCAN, from cells of slightly less and more volume with the shape and atoms relaxed, at 0 K", "program": "dft", "known_error": "In our tests of r²SCAN on three strongly magnetic metals, the net moment's fall with pressure was within 12% of the measured one in two of them, but three times too small in YFe₂, and in 29 crystals whose d ln m/d ln V was 1 or more, another meta-GGA found no magnetic order in half, and typically differed by a factor of two in the rest."}, "caution": "Some of these results are doubtful; see the notes after them.", "structure": {"cell": {"a": 11.663, "b": 15.304, "c": 4.625}, "sites": [["Ba", "4c", 0, 0.1165, 0.25], ["Ba", "8g", 0.182, 0.369, 0.25], ["Ag", "4c", 0, 0.7283, 0.25]], "relaxed_in": "r²SCAN", "starting_structure": "a calculated one from the Alexandria database"}, "values": {"log_moment_slope_with_log_volume": -0.13, "hydrostatic_bulk_modulus_GPa": 10.4}, "ground_state": {"method": "r²SCAN", "program": "dft", "energy_above_hull_meV_per_atom": 39, "magnetic_order": "ferromagnetic", "kind_of_order_is_decided_in_this_method": false}, "notes_on_the_results": {"notes": ["With 2% less and more volume (steps of 0.02 in ln V), and the shape and atoms relaxed, in the same magnetic order, the pressure changes by +0.21 and −0.20 GPa, which is a bulk modulus of 10.4 GPa. Each 1% of volume changes a by 0.46%, b by 0.42% and c by 0.12%.", "The integral of the spin density's size, which is 0.26 μB per atom, changes by +0.38% when squeezed and by −0.13% when stretched, so d ln m/d ln V is −0.13. The net moment changes by +0.010 and −0.009 μB per formula unit.", "Its elastic constants didn't settle whether the structure is mechanically stable, and these results are for it with its symmetry kept.", "The remaining notes are on the crystal's structure and ground state.", "Another structure of this formula, one from Alexandria in space group Cmcm too but with its atoms arranged differently, lies 30 meV per atom below the crystal.", "The magnetic order is undecided, since a rougher run with opposed spins, which are slight within the atomic spheres, ended near or below parallel spins and wasn't followed up. DFT often gives a metal weak moments that the real one lacks, so this one's may not be real."]}, "run_times": {"this_property": ["r²SCAN relaxation in a fixed cell, 6 runs (8 atoms, 275 k-points, spin-polarised): from 21 s (1 step) to 4.0 min (3 steps) on 16 vCPUs, summing to 7.0 min."]}}